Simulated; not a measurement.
{"formula": "Li(O2)4", "space_group": "P2/m", "property": "surface energy and work function", "of": {"face": "(0 1 1)", "terminations": ["O, with O at 0.38 Å, O at 0.88 Å and Li at 1.07 Å beneath it as cut", "O, with O at 0.36 Å, O at 0.86 Å, O at 1.24 Å, O at 1.74 Å and Li at 1.93 Å beneath it as cut"]}, "method": {"name": "r²SCAN+rVV10 on a slab", "program": "dft", "known_error": "In our r²SCAN tests on four faces of Fe and Ni, work functions were 0.25 to 1.0 eV too low, and Fe's mean surface energy matched measurement; other magnets' are untested."}, "notes": ["The slab was started in the crystal's magnetic order, and no other was tried at the face.", "The surface stress is rough: in our test on one face of a metal, it went from 0.8 to 1.9 N/m with the mesh and the thickness.", "Layers, chains or molecules can stay where they began, with forces under the limit, so the outer atoms' moves are unsure.", "The moments are sizes, for each element's outermost atoms, however deep those lie. Each is within a sphere whose radius is about 0.4 of its atom's shortest bond, so a change in that bond at the face changes the value by that alone.", "The cut breaks 3.3 Li–O (2.06 Å) bonds per nm², for the two new faces together.", "The slab's two sides differ, so its energy and stress are their means, and any pair of numbers is in the order of the terminations.", "The slab is bare and stoichiometric. A learned potential (PET-OMat) chose its cut, and r²SCAN+rVV10 relaxed it from the crystal's own positions, with its middle held. A reconstruction may have been missed, and no other thickness was tried.", "The remaining notes are on the crystal's structure and ground state.", "r²SCAN+rVV10 can give a metal moments that are too large, or that the real one lacks, and can choose the wrong order."], "caution": "Some of these results are doubtful; see the notes after them.", "values": {"mean_surface_energy_J_per_m2": null, "work_function_eV": [5.27, 5.17], "mean_tensile_surface_stress_averaged_over_directions_N_per_m": 0.1, "outer_atoms_move_out_from_slab_middle_A": [{"O": 0.01}, {"O": 0.2}], "moment_within_spheres_of_topmost_atoms_μB": [{"O": 0.49}, {"O": 0.57}], "their_moment_within_spheres_in_the_crystal_μB": [{"O": 0.49}, {"O": 0.46}]}, "structure": {"cell": {"a": 4.127, "b": 5.707, "c": 4.862, "beta": 113.87}, "sites": [["Li", "1a", 0, 0, 0], ["O", "2m", 0.3346, 0, 0.4492], ["O", "2n", 0.3407, 0.5, 0.4442], ["O", "4o", 0.3366, 0.2509, 0.9455]], "relaxed_in": "r²SCAN+rVV10", "starting_structure": "a calculated one from the Alexandria database", "slab": {"atoms": 54, "thickness_A": 10.5, "surface_cell": {"a": 7.5, "b": 8.25, "gamma": 105.2}}}, "ground_state": {"method": "r²SCAN+rVV10", "program": "dft", "energy_above_hull_meV_per_atom": 50, "magnetic_order": "antiferromagnetic", "kind_of_order_is_decided_in_this_method": false}, "notes_on_the_results": {"notes": ["Relaxed in a learned potential, the crystal would itself distort in this face's cell. That may have lowered the surface energy by up to 0.59 J/m², so it isn't given as a value. The slab's free planes may have distorted too, so its other values are less sure.", "The remaining notes are on the crystal's structure and ground state.", "The crystal's relaxation began in space group P1 with 9 atoms in the primitive cell, and ended within 0.03 Å of the higher symmetry of space group P2/m.", "Another structure of this formula, one from the Materials Project in space group R-3m, lies 7 meV per atom below the crystal.", "The magnetic order is undecided, since the lowest states are too close to rank with confidence.", "The crystal's O₂ or O₃ groups have unpaired electrons, which r²SCAN+rVV10 spreads into a band. The superoxides of K, Rb and Cs are really insulators (Kováčik et al., 2012, arXiv:1206.1423), and this crystal may well be one too."]}, "run_times": {"this_property": ["The learned potential PET-OMat, first guess at the structure, which DFT may not use (18 atoms): 15 s on 4 vCPUs (Intel Xeon).", "The learned potential PET-OMat, screening and relaxations of candidate slabs, 4 runs: from 2.6 min (at most 96 atoms, 1 face) to 11 min (at most 96 atoms, 12 faces) on 16 vCPUs, summing to 21 min.", "r²SCAN+rVV10 relaxation in a fixed cell, 4 runs (spin-polarised, cell with vacuum): from 84 s (36 atoms, 40 k-points, 6 steps) to 6.9 min (54 atoms, 35 k-points, 12 steps) on 16 vCPUs (Intel Xeon), summing to 13 min.", "r²SCAN+rVV10 single point, 7 runs (spin-polarised): from 50 s (18 atoms, 1,064 k-points) to 4.3 min (54 atoms, 70 k-points, cell with vacuum) on 16 vCPUs, summing to 13 min.", "Together these used 13 vCPU-hours.", "These runs were for 4 cuts of its faces together."]}}